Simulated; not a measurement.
{"fragment": "CH2CHCH2", "formula": "C3H5", "covered_by": "SiCl*, 6 in the cell, or 5.7 a nm²", "face": "δ-Ni₂Si(100)", "about": "Part of a network of reactions for the thermal atomic layer deposition of Ni2Si on itself. The slab was cut from the crystal at rev-vdW-DF2's lattice (a = 5.016, b = 3.715, c = 7.040 Å), and is 6.9 Å thick, with its lowest 44% of atoms held and Ni outermost. In rev-vdW-DF2 it had the lowest surface energy, by only 1 to 3%, of 57 endings of 9 low-index faces that aren't polar, each in its smallest cell, at chemical potentials midway between those of the film's equilibria with its two neighbouring solids. In rev-vdW-DF2's tests of this slab with Cl, CO and an adatom, a finer k-mesh than the energies' moved an energy of adsorption by up to 0.007 eV (0.5%), a wider cell (where the site was the same) by 0.009 eV (0.7%), and more held layers by 0.07 eV (5.0%), where the percentages are of those energies' mean size. The film is taken to be this form of the crystal, though it may grow in another, or be amorphous.", "method": "Plane-wave PAW DFT in our DFT code. rev-vdW-DF2 made the structures and vibrations, from starts that learned potentials proposed, and r²SCAN+rVV10, optB88-vdW and RPBE are single points on those structures. optB88-vdW is close kin to rev-vdW-DF2, so their agreement shows little. RPBE has no dispersion, so it binds large fragments too weakly, to the slab and to each other. A star marks what is adsorbed. Energies are electronic, with no zero-point energy unless they say so. PET-MAD ran with D3 dispersion. The slab is Ni48Si24, with its lowest 32 atoms held, in a cell of 1.05 nm² by 22.5 Å, with a dipole correction. Its k-mesh is 2×2 shifted for structures and 3×3 for energies, which are extrapolated from a Gaussian smearing of 0.2 eV. Each energy had a search for lower electronic states. rev-vdW-DF2's also tested for a magnet, and the other methods have spin only where it found one. In a bond or a structure the slab's atoms are marked (s) and the layer's (l), and z is from the slab's highest atom under the layer alone. Atoms count as bonded within 1.22 times the sum of their covalent radii plus 0.1 Å, and hollows of different stacking aren't told apart. Wavenumbers are with the slab held still, so by the reduced mass the stretch of a bond to one of its atoms is too low, by up to about half where that atom is much the lighter. The layer is held still too, so the stretch of a heavy atom's bond to one of its light atoms can be several times too low. The layer's copies are spectators, and whatever the equation names is added to them. Every structure has that same count, which stay whole on the slab but are arranged anew, and its energy is taken against the layer alone, as its own search arranged it, which needn't be the lowest way. What is added can squeeze the spectators into the rest of a small cell, which can cost more than on a wide face at this coverage. Only a metal atom that is added, bare or in a complex, may bond to spectators, and not if one of its ligands is their like. Any other bond to one counts as another species, and so as another step. Whether such a layer would form, or last at a process's temperature, isn't tested here.", "the_layer_alone_in_rev-vdW-DF2": {"copies_by_their_bonds": {"Si to 3 Ni and 1 Si": 3, "Si to 2 Ni": 2, "Si to 3 Ni": 1}, "contacts_of_bonding_length_between_copies": {"Si–Si": 3}}, "known_errors": ["Against 9 binding energies of H, O and small molecules on Ru, Rh and Ir, derived from measurements, the mean absolute error was 0.33 eV (29% of the mean size) in rev-vdW-DF2, 0.49 (43%) in r²SCAN+rVV10, 0.33 (29%) in optB88-vdW and 0.29 (25%) in RPBE. In rev-vdW-DF2, all of them were too strong. RPBE's error is mostly that of NH₃ and two alkanes, which it binds too weakly or not at all. In rev-vdW-DF2, 7 differences between them of over 0.2 eV (0.61 on average) were 25% off, and 100% had the right sign. So rev-vdW-DF2 missed our pass mark (0.2 eV and 25%, with differences under 50% off and 85% right in sign). Trends between faces are barely tested. No measured case had a halogen, a precursor or a large ligand, or was on Mo or a compound.", "That check is of clean faces. Among spectators only two values were checked, water's binding among O on Ru and CO's barrier to burning among O on Rh (with 0.44 of a layer, against the measured 0.5), and the mean absolute error was 0.18 eV (20% of the mean size) in rev-vdW-DF2, 0.33 (37%) in r²SCAN+rVV10, 0.18 (21%) in optB88-vdW and 0.27 (30%) in RPBE. These are too few for a pass.", "A lower arrangement may exist. A fragment that is no step's reactant has seldom had such a start.", "Of 161 random states and tops on covered faces, a search twice as long from another seed found one lower by over 0.1 eV for 29 (18%), by 1.12 eV at most, and only a higher one for 25. It found one for 1 of the 2 that had none.", "In 14 random cases with no spin in the narrower cells, VASP's r²SCAN+rVV10 gave the saddles' heights over their two ends within 0.008 eV of this program's on average (1.0% of their mean size), and 0.04 eV at worst."], "search": "The learned potential PET-MAD relaxed 64 starts, and then 32 changes to the lowest. Some were set aside, as it bonded to a spectator (11 starts); a spectator broke up (1 start). Another learned potential relaxed the lowest again. DFT relaxed 4 of the proposed structures.", "reaction": "3 CH4(g) → CH2CHCH2* + 3.5 H2(g)", "its_energy_eV": {"covered": {"rev-vdW-DF2": 2.42, "r²SCAN+rVV10": 2.77, "optB88-vdW": 2.31, "RPBE": 3.62, "range": "1.31 eV, 47% of their mean size (0.46 eV without RPBE)", "signs": "agree"}, "clean": {"rev-vdW-DF2": 1.94, "r²SCAN+rVV10": 2.17, "optB88-vdW": 1.95, "RPBE": 2.94}}, "rise_from_the_clean_face_eV": {"rev-vdW-DF2": 0.47, "r²SCAN+rVV10": 0.6, "optB88-vdW": 0.36, "RPBE": 0.69, "range": "0.33 eV, 62% of their mean size (0.24 eV without RPBE)", "signs": "agree"}, "in_rev-vdW-DF2": {"bonded": "C to 1 Ni (×3)", "bonded_on_the_clean_face": "C to 1 Ni (×3)", "bonds_to_the_slab_Å": {"C1–Ni(s)": [2.07], "C4–Ni(s)": [2.05], "C6–Ni(s)": [2.07]}, "own_bonds_Å": {"C1–H2": 1.09, "C1–H3": 1.09, "C1–C4": 1.4, "C4–H5": 1.09, "C4–C6": 1.45, "C6–H7": 1.1, "C6–H8": 1.1}, "bader_charge_e": -0.08, "bader_charges_e": {"C1": -0.12, "H2": 0.06, "H3": 0.05, "C4": -0.09, "H5": 0.06, "C6": -0.15, "H7": 0.06, "H8": 0.06}, "work_function_eV": {"the_layer_alone": 5.45, "with_it": 5.39}, "wavenumbers_cm-1": "105 119 194 317 348 412 453 673 720 884 919 922 951 978 1174 1222 1366 1416 1476 2982 3049 3059 3073 3146", "to_the_nearest_spectators_Å": ["H2–Cl(l) 2.58", "H8–Cl(l) 2.70", "H3–Cl(l) 2.76"], "structure_Å": "C1 0.00 0.00 1.89; H2 -0.88 -0.51 2.28; H3 0.92 -0.58 1.90; C4 0.04 1.40 1.87; H5 -0.88 1.95 2.12; C6 1.21 2.18 1.55; H7 2.18 1.72 1.78; H8 1.15 3.24 1.84; Ni(s) -0.18 0.70 -0.05; Ni(s) 1.49 2.52 -0.47; Cl(l) -3.30 0.37 2.31; Cl(l) 1.88 5.74 2.56; Cl(l) 3.26 -0.36 3.35"}, "run_times": ["a search for a fragment's layers with the learned potential PET-MAD (100 atoms): 3,895 s on 16 vCPUs (AMD EPYC).", "anneals by molecular dynamics, and relaxations with a learned potential, and not DFT (84 atoms): 102 s on one shared H100.", "relaxations with a learned potential, and not DFT, 2 runs (84 to 92 atoms): 1 to 3 s each on one shared H100.", "rev-vdW-DF2 relaxation of a slab in our DFT code, 9 runs (84 to 92 atoms): 66 to 155 s each on 16 vCPUs (AMD EPYC, Intel Xeon).", "rev-vdW-DF2 single point on a slab in our DFT code, with a search for lower electronic states, 4 runs (84 to 92 atoms): 60 to 412 s each on 16 vCPUs (AMD EPYC, Intel Xeon).", "a search for a fragment's poses with the learned potential PET-MAD (80 atoms): 705 s on 16 vCPUs (AMD EPYC).", "a search for a fragment's poses among spectators with the learned potential PET-MAD (92 atoms): 505 s on 16 vCPUs (Intel Xeon).", "r²SCAN+rVV10 single point on a slab in our DFT code, with a search for lower electronic states, 2 runs (84 to 92 atoms): 262 to 429 s each on 16 vCPUs (Intel Xeon).", "optB88-vdW single point on a slab in our DFT code, with a search for lower electronic states, 2 runs (84 to 92 atoms): 50 to 88 s each on 16 vCPUs (AMD EPYC, Intel Xeon).", "RPBE single point on a slab in our DFT code, with a search for lower electronic states, 2 runs (84 to 92 atoms): 75 to 79 s each on 16 vCPUs (Intel Xeon).", "rev-vdW-DF2 force constants of an adsorbate by finite differences in our DFT code, 2 runs (92 atoms): 669 to 886 s each on 16 vCPUs (Intel Xeon)."]}